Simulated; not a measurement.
{"formula": "Co3Cr3Te2O16", "space_group": "Cm", "property": "refractive index and optical absorption", "method": {"name": "r²SCAN+U by independent particles, moved to HSE06's gap, without excitons, local fields, phonons or spin–orbit coupling", "program": "dft"}, "notes": ["Those differ slightly, which adds to the error of any difference between the runs, and can by itself fail a check.", "HSE06 can hold up moments and open a false gap in a compound that is really a metal, as many with one d electron or a mixed valence are.", "The onsets share the error of HSE06's gap. In our tests on 44 magnetic insulators of 3d metals, HSE06 missed the measured gap, mostly an edge of absorption, by 0.7 eV on average, and was usually too wide.", "Coordinates of k are in the reciprocal axes of the conventional cell.", "The remaining notes are on the crystal's structure and ground state.", "r²SCAN+U can choose the wrong magnetic order, or give one to a crystal that really has none."], "caution": "Some of these results are doubtful; see the notes after them.", "structure": {"cell": {"a": 9.903, "b": 5.76, "c": 9.03, "beta": 91.71}, "sites": [["Co", "2a", 0, 0, 0], ["Co", "4b", 0.0846, 0.2559, 0.4998], ["Cr", "2a", 0.3402, 0, 0.4863], ["Cr", "4b", 0.2555, 0.2564, 0.9922], ["Te", "2a", 0.5097, 0, 0.2203], ["Te", "2a", 0.8424, 0, 0.7173], ["O", "2a", 0.0078, 0, 0.6137], ["O", "2a", 0.1687, 0, 0.9105], ["O", "2a", 0.1693, 0, 0.4108], ["O", "2a", 0.343, 0, 0.1119], ["O", "2a", 0.5021, 0, 0.5997], ["O", "2a", 0.6528, 0, 0.3767], ["O", "2a", 0.6908, 0, 0.8592], ["O", "2a", 0.8383, 0, 0.1021], ["O", "4b", 0.0894, 0.2511, 0.1151], ["O", "4b", 0.2574, 0.2509, 0.6119], ["O", "4b", 0.4155, 0.2813, 0.8698], ["O", "4b", 0.4312, 0.2213, 0.3658]], "relaxed_in": "r²SCAN+U (U = 2.3 eV on Co and 1 eV on Cr)", "starting_structure": "a calculated one from the Materials Project"}, "values": {"refractive_index_at_long_wavelengths": 2.49, "electronic_permittivity": 6.24, "refractive_index_at_589_nm": 2.23, "refractive_index_at_589_nm_by_polarisation": {"along b": 1.28, "along c": 2.23, "along a": 3.18}, "birefringence_at_long_wavelengths": 0.479, "birefringence_at_589_nm": 1.898, "abbe_number": null, "onset_of_direct_absorption_at_1_per_μm_eV": 1.64, "onset_above_band_gap_eV": 0.32, "onset_of_direct_absorption_at_10_per_μm_eV": 1.68, "direct_absorption_at_589_nm_per_μm": 8.7, "efficiency_of_an_ideal_solar_cell_0.5_μm_thick_by_direct_absorption_percent": 22.9}, "ground_state": {"method": "r²SCAN+U", "program": "dft", "energy_above_hull_meV_per_atom": 113, "magnetic_order": "ferromagnetic", "kind_of_order_is_decided_in_this_method": false}, "notes_on_the_results": {"notes": ["The shift to HSE06's gap, of 0.91 eV, is probably set by d or f levels. It would then be false for the other transitions, and this spectrum far from the real one.", "Every transition is moved up by 0.91 eV, which makes the least direct gap 1.64 eV, as in HSE06. The band gap in HSE06 is 1.32 eV, and without phonons nothing is absorbed between the two.", "The transition across r²SCAN+U's least direct gap, at a point near k = (0.99, 0.3, −0.4), is weak: its Kane energy 2|p|²/m is 0.20 eV, as a mean over polarisations. That is summed over the 2 transitions within about 0.03 eV of the lowest. No transition at that point up to 3.0 eV higher has a mean Kane energy of 1 eV. But absorption is strong just above that gap, so the transition across the least direct gap doesn't describe the edge.", "Some polarisation reaches 1 per μm at 1.64 eV, and at 1.74 eV all of them do, a spread of 0.10 eV. The first polarisation lies along b and the last along c, 90° apart.", "Up to 9 eV, the mean ε₂, smoothed by 0.1 eV, has peaks of 6.6 at 1.8 eV, 2.7 at 2.3 eV and 5.9 at 6.7 eV.", "Light of 589 nm lies above the direct gap, so the index there is the real part of a complex one, which we haven't tested and which can change fast with the wavelength. The mean index doesn't rise from 656 nm to 486, where it is 2.05 and 2.02, so it has no Abbe number.", "The mean indices, the absorption, its onsets and the efficiency are from n and k averaged over the three principal polarisations, whose permittivities are the eigenvalues of the complex tensor. The electronic permittivity is the mean of those eigenvalues in the static limit, and so needn't be the mean index squared. At 589 nm the three polarisations have indices of 1.28, 2.23 and 3.18, and coefficients 4πk/λ of 12, 1.3 and 13 per μm. The onsets that are given for single polarisations are for linear ones, which needn't be these. Where the polarisations differ much, a real film or powder can be far from their mean, depending on its grains' size and orientation.", "Sunlight (AM1.5G) offers 35.4 mA/cm² above the band gap of 1.32 eV, of which a film 500 nm thick on a mirror, with no reflection at its front, absorbs 24.4 by direct transitions. With only the radiative loss of a perfect absorber with that gap, a film's efficiency would be 22.9%. With so indirect a gap a real film also absorbs with a phonon's help, as silicon does, and could be far more efficient. That is as uncertain as the absorption near the edge.", "The shift exceeds the gap that it corrects, so the strength of the absorption near the edge is uncertain. Where that absorption is strong, the index is uncertain too, even at long wavelengths. In a magnet one shift for all transitions is crude, and those within an ion's own shell, which colour many such crystals, are missing. If p, d or f levels of Te form a band edge, spin–orbit coupling mixes them, which can brighten a weak or forbidden transition, though not one that parity forbids, and can shrink the spread between polarisations.", "If this gap lies between the filled and the empty d levels of Co, HSE06 may overstate it, since in pyrite it sets such levels over 1 eV farther apart than GW does (Zhang and Jiang, 2021, Front. Chem. 9, 747972). The onsets would then be too high, and the index too low.", "The remaining notes are on the crystal's structure and ground state.", "The magnetic order is undecided, since the lowest states are too close to rank with confidence.", "In our tests on oxides of tetravalent or pentavalent Cr, so narrow a gap in r²SCAN with a U was typically a quarter of HSE06's. So it may be several times too narrow, though the only one that we could set against measurement was too wide."], "on_the_method": {"known_error": "In our test on pyrite, in which so large a shift was set by d levels, this method put the edge of absorption over 1 eV too high."}}, "run_times": {"this_property": ["HSE06 single point with band energies (24 atoms, 30 k-points, bands at 7 k-points, spin-polarised): 6.5 min on 16 vCPUs (Intel Xeon).", "PBEsol+U single point (24 atoms, 16 k-points, spin-polarised): 57 s on 4 vCPUs (Intel Xeon).", "PBEsol+U single point, 5 runs (24 atoms, 16 k-points, spin-polarised): 8 to 18 s each on 16 vCPUs (Intel Xeon), summing to 57 s.", "PBEsol+U search for the lowest filling of the orbitals (24 atoms, 16 k-points, spin-polarised, light settings): 6.9 min on 4 vCPUs (Intel Xeon).", "HSE06 single point with band energies (24 atoms, 30 k-points, bands at 7 k-points, spin-polarised): 18 min on 16 vCPUs (Intel Xeon).", "r²SCAN+U single point with independent-particle optics, 2 runs (24 atoms, 180 k-points, spin-polarised): 10 min (1 k-point for the optics, 60 empty bands) and 80 min (91 empty bands, k·p interpolation between the k-points) on 16 vCPUs (Intel Xeon).", "Together these used 31 vCPU-hours."]}}